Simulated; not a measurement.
{"formula": "GaAlO3", "space_group": "Pna2_1", "property": "point defect", "of": {"defect": "Si on Al's site", "site": ["Al", "4a", 0.1787, 0.4659, 0.2016]}, "method": {"name": "HSE06 supercell at one k-point, with the atoms held where r²SCAN left them after a search in PBEsol, and corrected for its size", "program": "VASP 6.6.1, with our DFT code for the band gap and the permittivities, and pydefect 0.10.1 for the correction"}, "notes": ["Charges from +1 to −1 were calculated, in a supercell of 80 atoms whose images lie 9.8 Å apart. There, at one mean-value k-point, away from Γ, VASP relaxed twelve defect structures with PBEsol, and then, with r²SCAN, the best at each charge that the defect held. A relaxation stops, often at its first step in the second functional, once it is predicted to gain under 4 meV more in the first or 8 meV in the second, and that gain is counted. One that runs out of steps may have up to 50 meV left. The size correction (after Kumagai and Oba) uses a static permittivity of 13.6 to 15.5 by axis. Of two sites it is on the one that is lowest at a charge of +1, by 0.01 eV in PBEsol. Its other charges were started only there, and on another site its levels may differ.", "Only the nearest neighbours are listed, so longer bonds may be left out.", "The remaining notes are on the crystal's structure and ground state.", "The gap in r²SCAN is typically 20 to 30% too narrow, by our tests."], "caution": "Some of these results are doubtful; see the notes after them.", "structure": {"cell": {"a": 4.94, "b": 8.513, "c": 9.063}, "sites": [["Ga", "4a", 0.1811, 0.1495, 0], ["Ga", "4a", 0.1848, 0.8421, 0.1862], ["Al", "4a", 0.1787, 0.4659, 0.2016], ["Al", "4a", 0.1888, 0.1576, 0.4093], ["O", "4a", 0.0175, 0.6793, 0.0592], ["O", "4a", 0.0301, 0.3359, 0.0597], ["O", "4a", 0.0372, 0.0126, 0.5605], ["O", "4a", 0.1491, 0.8308, 0.8223], ["O", "4a", 0.1511, 0.5073, 0.7909], ["O", "4a", 0.1685, 0.155, 0.7954]], "relaxed_in": "r²SCAN", "starting_structure": "a calculated one from the Materials Project"}, "values": {"host_band_gap_eV": 5.28, "stable_charges": [1, 0], "transition_levels": [{"charges": "+1/0", "above_valence_band_eV": 5.26, "below_conduction_band_eV": 0.02, "kind": "shallow donor"}]}, "ground_state": {"method": "r²SCAN", "program": "our DFT code", "energy_above_hull_meV_per_atom": 30, "magnetic_order": "none"}, "notes_on_the_results": {"notes": ["VASP then ran HSE06 on three of the defect's structures and on the perfect cell, with the atoms held. Those are the states that were stable in r²SCAN or might become so, and the hybrid hasn't tested any other charge. The valence-band top is the perfect cell's highest level, moved by r²SCAN's step from its k-point to the true top, and the gap of 5.3 eV is HSE06's by our DFT code.", "As the Fermi level rises through the gap, the defect's charge goes from +1 to 0. (+1/0) is shallow: no deeper state of its electron was found, and a hydrogen-like model with a calculated band mass of 0.35 free-electron masses binds it by roughly 0.023 eV. No negative state was found to be stable in the gap (though the crossing (+1/−1) lies only 0.15 eV inside the conduction band).", "Counting from the valence-band top, the study from r²SCAN's energies, in the same gap, has (+1/0) shallow, about 0.023 eV from the conduction-band bottom by a hydrogen-like model.", "At a charge of +1, it has 6 O at 1.73 to 1.98 Å, where Al had 5 O at 1.80 to 1.97 Å.", "In HSE06 some of the charge is in a band at a charge of 0, so that state is left out.", "At a charge of −1 the extra electrons spread widely from each of the search's usual starting structures that settled in PBEsol, whose conduction band lies too low. So four distorted starting structures were relaxed again at a k-point where that band lies 0.74 eV higher. The lowest structure that kept those electrons localised was relaxed in r²SCAN at the usual k-point, and kept them there too.", "These further numbers aren't settled. A state at a charge of 0 isn't counted, since some of the charge is in a band. If it is counted, then by HSE06's own states, at +1, 0 and −1, (+1/0) lies 0.41 eV inside the conduction band. The energy of so spread an electron depends on the cell. At its one k-point, the perfect crystal's lowest empty level lies 0.79 eV above the conduction-band bottom, and the electron gains up to 0.17 eV by exchange with itself.", "A shallow level's depth isn't the hybrid's own, since the model takes its mass and permittivity from the study in r²SCAN. HSE06 often makes so wide a gap too narrow, by a few tenths of an eV or, in the widest, by over 2 eV, so levels may lie further from one edge or both than is given, and one just inside the true gap may be missed.", "Another form of this crystal is 3 meV per atom lower, so this one may be unstable to a distortion that this supercell can't hold."], "on_the_method": {"known_error": "Twenty donors' levels were 0.13 eV from measured ones on average, but the eight deeper than 0.1 eV were 0.3 off and the worst 1.2."}}, "run_times": {"this_property": ["Our DFT code, r²SCAN single point (40 atoms, 24 k-points): 20 s on 4 vCPUs (AMD EPYC).", "Our DFT code, HSE06 single point with band energies (40 atoms, 16 k-points, bands at 1 k-point): 2.2 min on 16 vCPUs (AMD EPYC).", "Our DFT code, r²SCAN single point with band energies (40 atoms, 54 k-points, bands at 4 k-points): 14 s on 16 vCPUs (AMD EPYC).", "Our DFT code, r²SCAN DFPT Γ-point phonons, permittivity and Born charges with their ground state (40 atoms, 24 k-points, further k-points of its own for the field's response): 2.5 min on 16 vCPUs (AMD EPYC).", "pydefect, finite-size charge corrections, 21 runs: 2 to 4 s each on 4 vCPUs, summing to 56 s.", "Its runs, timed or not, include those on the perfect crystal, and the semilocal search for the defect's structures."]}}